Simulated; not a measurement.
{"material": "amorphous SiO₂/largely crystalline HfO₂ with an oxide layer of 50% Al and 50% Ba", "family": "dipole layers between amorphous silica and largely crystalline hafnia", "design": {"dopant": "Ba", "codopant": "Al", "share": 50}, "added_cations_1e14_per_cm2": {"Al": 3.63, "Ba": 3.63}, "method": "Learned potentials made this structure. NEP89 quenched the two films, and PET-MAD relaxed them, and then, with every mass set to 25 u, melted the middle of the stack at 5000 K, held it at 3200 K for 4.5 ps, cooled it to 1400 K in 9 ps and then to 100 K, and relaxed it. r²SCAN at 500 eV (PAW, Γ point, dipole correction) then relaxed it for up to 12 steps, towards 0.12 eV/Å. Atoms tagged 0 stayed where the potentials put them, and those tagged 2 moved as one body. The undoped stacks' and crystalline oxides' values were calculated beforehand in the DFT code, with the same PAW files. A threshold shift is the vacuum step of a blank, which is the same stack with a layer of HfO₂, less this stack's.", "check_against_measurements": "This method missed its check: for six elements, differences between mean shifts were 0.32 V off, where 0.25 was allowed and predicting no change gives 0.44. That supports a large change's direction, and not its size. The other quantities are unchecked. Measured with Al alone, in other stacks: +40 mV for each 10¹⁴/cm² (Suarez-Segovia et al., IEEE Electron Device Letters), and +0.12 V for 0.56 nm of its oxide (Zheng et al., IEEE Transactions on Electron Devices, 2022). No measured shift was compared for Ba.", "limits": "There is no silicon channel, gate metal or fixed charge, and the layer was put at the interface by hand. The potentials have no explicit long-range electrostatics. PET-MAD's energies favour large dipoles more than r²SCAN's do, so it probably exaggerates differences between layers. The slab's free faces can set its gap. The melt's height is fixed by an assumed volume for each oxide, which the added thickness mostly repeats.", "note": "This is one small glass. Its step scatters from glass to glass by 0.6 to 1.2 V, depending on the layer, so only the mean of many is a prediction. A state's shares are as the DFT code divides it among the atoms, and another division would give other shares.", "zero_of_the_shifts": "The blank only adds HfO₂ to HfO₂, which should shift nothing, yet its vacuum step lies 0.26 ± 0.05 V from that of the stack with no layer, for an unknown cause. So the zero of these shifts is unsure by about that much, and those from the blank were mostly more negative than the measured ones.", "threshold_shift_of_all_cells_V": {"mean": -0.695, "standard_error": 0.081, "cells": 128, "mean_from_the_stack_with_no_layer": -0.43}, "r2SCAN": {"vacuum_step_hafnia_less_silica_eV": -2.393, "slab_gap_eV": 3.455, "highest_filled_state_shares": {"Si": 0.02, "O": 0.94, "Hf": 0.0, "Al": 0.0, "Ba": 0.04}, "lowest_empty_state_shares": {"Si": 0.0, "O": 0.39, "Hf": 0.61, "Al": 0.0, "Ba": 0.0}, "threshold_shift_V": 0.7, "largest_force_left_eV_per_angstrom": 0.112, "dopants": {"Al": {"effective_coordination_number": 4.2, "oxygen_bond_angstrom": 1.842, "share_of_its_oxygens_on_Si": 0.31, "share_of_its_oxygens_on_Hf": 0.75}, "Ba": {"effective_coordination_number": 5.16, "oxygen_bond_angstrom": 2.743, "share_of_its_oxygens_on_Si": 0.75, "share_of_its_oxygens_on_Hf": 0.38}}, "Si_O_Si_bridges": 40, "oxygens_on_one_Si": 16, "O_O_bonds": 0}, "structure_from_the_learned_potentials": {"cell_angstrom": [10.5, 10.5, 29.0], "elements": "Si O O O O O Si O O O O O Si Si O Si O O O Si O O O Si O Si Si Si O O Si Si O Si Si Si O O O Si Si O Si O O Si O O O O O Si O Si O O O O Si O Si O Si O O O O O O O O O O O O O O O Hf Hf O O O O O Hf Hf Hf Hf O O O O O O O Hf O Hf Hf O Hf O Hf Hf O O O O O Hf O O O O O O Hf O O O Hf O O Hf Hf O Hf O O Hf O Hf Hf O Hf O O O O O O Hf Hf O Al Ba Al Al O O O Ba Ba O O O O Ba O O Al", "tags": "110111110011111110000100100001110110001000001000001010101010001011100111111222121221212111212211212222212221112112122112121111122212212211122211111111111111111111", "positions_angstrom": [[9.916, 0.833, 11.684], [2.582, 6.75, 14.612], [5.498, 1.942, 7.837], [5.681, 8.005, 11.982], [8.304, 1.09, 11.749], [3.715, 7.591, 10.124], [2.506, 6.667, 9.53], [1.858, 8.864, 16.388], [8.62, 5.064, 6.738], [3.021, 6.167, 8.044], [3.943, 1.532, 12.494], [7.772, 3.485, 10.774], [4.972, 8.466, 10.619], [7.204, 2.245, 11.627], [4.983, 5.984, 13.392], [5.044, 7.499, 16.782], [6.95, 5.765, 11.67], [2.45, 4.68, 5.835], [6.457, 4.384, 8.066], [3.416, 8.642, 6.298], [3.221, 0.674, 7.477], [8.236, 5.72, 9.34], [1.993, 8.897, 7.094], [6.089, 3.212, 7.015], [8.01, 5.789, 16.122], [8.752, 9.887, 7.36], [2.376, 6.126, 6.529], [6.188, 8.374, 7.849], [5.011, 3.895, 6.012], [3.584, 1.711, 9.925], [3.919, 5.831, 14.601], [4.499, 1.015, 11.083], [9.232, 0.253, 6.06], [8.19, 5.066, 10.865], [4.43, 10.448, 16.21], [0.744, 7.982, 7.621], [3.233, 3.182, 7.83], [9.786, 8.64, 7.532], [1.153, 7.6, 9.166], [7.53, 5.58, 7.853], [8.826, 3.444, 6.639], [0.48, 1.343, 7.677], [0.002, 1.269, 6.118], [3.533, 9.895, 5.268], [2.058, 5.655, 10.655], [3.462, 3.5, 6.231], [7.404, 2.807, 6.167], [4.726, 8.61, 7.232], [8.807, 0.345, 8.679], [3.287, 2.171, 5.324], [4.854, 6.198, 15.903], [3.953, 1.818, 8.379], [0.067, 1.7, 12.877], [2.821, 0.724, 5.871], [3.51, 4.228, 14.758], [9.991, 2.781, 5.711], [5.984, 1.552, 10.817], [9.069, 2.975, 8.181], [6.324, 6.748, 12.792], [6.768, 6.92, 7.431], [9.789, 1.638, 8.738], [0.836, 6.633, 6.691], [2.122, 3.805, 15.631], [7.237, 9.408, 7.186], [4.378, 9.939, 10.893], [10.37, 1.706, 10.255], [9.533, 5.206, 11.731], [3.229, 7.18, 5.617], [1.272, 0.677, 5.357], [6.359, 7.358, 17.74], [7.476, 7.168, 13.847], [6.099, 8.526, 9.447], [1.418, 3.332, 18.91], [8.892, 5.451, 20.015], [9.223, 1.958, 19.943], [10.082, 5.462, 23.683], [2.025, 5.468, 23.722], [7.593, 3.72, 21.914], [5.282, 1.492, 14.022], [0.877, 0.212, 23.303], [0.97, 8.898, 19.768], [10.12, 3.711, 21.725], [2.026, 8.961, 23.722], [8.992, 8.969, 20.082], [4.827, 5.474, 23.664], [10.376, 0.13, 19.636], [3.458, 8.966, 22.187], [10.16, 3.828, 19.66], [2.345, 5.218, 18.569], [6.677, 0.162, 18.081], [4.828, 1.973, 23.665], [3.738, 9.018, 20.015], [10.119, 7.214, 21.726], [4.868, 7.218, 21.705], [1.544, 0.587, 18.561], [6.222, 5.518, 19.543], [8.71, 5.469, 22.21], [1.311, 7.072, 18.036], [8.71, 1.97, 22.21], [0.878, 7.214, 23.304], [7.595, 7.221, 21.914], [6.118, 0.222, 23.297], [4.827, 8.971, 23.661], [2.359, 9.04, 18.303], [0.879, 3.713, 23.304], [2.339, 0.214, 21.904], [4.867, 3.717, 21.709], [6.577, 0.106, 13.941], [9.201, 0.065, 18.086], [3.696, 5.629, 20.056], [6.12, 3.72, 23.297], [9.118, 3.765, 17.947], [6.308, 8.902, 19.798], [7.267, 5.471, 23.727], [7.96, 8.997, 16.09], [2.342, 3.717, 21.907], [10.082, 8.97, 23.682], [7.832, 8.978, 18.313], [0.954, 3.55, 14.577], [2.029, 1.963, 23.722], [6.352, 1.931, 19.769], [6.12, 7.221, 23.294], [6.626, 3.606, 17.905], [1.808, 5.154, 16.556], [5.133, 7.242, 19.668], [7.761, 5.384, 18.031], [0.904, 5.49, 19.958], [3.459, 1.966, 22.19], [7.27, 1.973, 23.732], [7.591, 0.223, 21.915], [5.262, 3.657, 19.511], [7.267, 8.973, 23.728], [3.458, 5.469, 22.19], [5.192, 0.222, 19.575], [2.339, 7.216, 21.903], [8.709, 8.972, 22.208], [6.646, 2.734, 13.101], [3.791, 3.736, 18.204], [8.224, 1.536, 16.093], [4.866, 0.22, 21.709], [10.087, 1.963, 23.678], [10.118, 0.21, 21.723], [10.335, 7.188, 19.589], [7.841, 1.93, 18.073], [10.332, 9.805, 11.741], [1.342, 7.134, 15.958], [8.904, 3.86, 14.449], [7.288, 0.102, 15.574], [8.467, 7.348, 15.342], [8.943, 7.219, 18.151], [5.671, 1.013, 16.054], [2.315, 2.452, 16.537], [0.91, 0.596, 15.099], [1.631, 3.448, 11.821], [10.248, 7.248, 15.151], [3.578, 0.424, 14.944], [3.73, 1.818, 19.882], [3.915, 0.047, 17.77], [0.341, 7.429, 12.133], [4.997, 8.916, 16.028], [3.888, 7.44, 17.965], [2.627, 2.134, 18.332]]}, "structure_after_r2SCAN": {"cell_angstrom": [10.5, 10.5, 29.0], "elements": "Si O O O O O Si O O O O O Si Si O Si O O O Si O O O Si O Si Si Si O O Si Si O Si Si Si O O O Si Si O Si O O Si O O O O O Si O Si O O O O Si O Si O Si O O O O O O O O O O O O O O O Hf Hf O O O O O Hf Hf Hf Hf O O O O O O O Hf O Hf Hf O Hf O Hf Hf O O O O O Hf O O O O O O Hf O O O Hf O O Hf Hf O Hf O O Hf O Hf Hf O Hf O O O O O O Hf Hf O Al Ba Al Al O O O Ba Ba O O O O Ba O O Al", "tags": "110111110011111110000100100001110110001000001000001010101010001011100111111222121221212111212211212222212221112112122112121111122212212211122211111111111111111111", "positions_angstrom": [[9.858, 0.924, 11.689], [2.656, 6.796, 14.497], [5.498, 1.942, 7.837], [5.678, 8.083, 11.952], [8.239, 1.087, 11.618], [3.719, 7.634, 10.098], [2.518, 6.698, 9.519], [1.91, 8.962, 16.206], [8.62, 5.064, 6.738], [3.021, 6.167, 8.044], [3.903, 1.638, 12.442], [7.777, 3.52, 10.689], [4.96, 8.526, 10.594], [7.183, 2.291, 11.536], [5.044, 6.005, 13.271], [5.098, 7.594, 16.591], [6.957, 5.837, 11.542], [2.45, 4.68, 5.835], [6.457, 4.384, 8.066], [3.416, 8.642, 6.298], [3.221, 0.674, 7.477], [8.291, 5.742, 9.298], [1.993, 8.897, 7.094], [6.089, 3.212, 7.015], [8.07, 5.899, 15.948], [8.752, 9.887, 7.36], [2.376, 6.126, 6.529], [6.188, 8.374, 7.849], [5.011, 3.895, 6.012], [3.524, 1.732, 9.91], [3.988, 5.872, 14.478], [4.459, 1.06, 11.055], [9.232, 0.253, 6.06], [8.207, 5.093, 10.808], [4.456, 10.516, 16.029], [0.744, 7.982, 7.621], [3.233, 3.182, 7.83], [9.786, 8.64, 7.532], [1.154, 7.619, 9.169], [7.53, 5.58, 7.853], [8.826, 3.444, 6.639], [0.48, 1.343, 7.677], [0.002, 1.269, 6.118], [3.533, 9.895, 5.268], [2.067, 5.708, 10.66], [3.462, 3.5, 6.231], [7.404, 2.807, 6.167], [4.726, 8.61, 7.232], [8.807, 0.345, 8.679], [3.287, 2.171, 5.324], [4.931, 6.256, 15.768], [3.953, 1.818, 8.379], [-0.13, 1.911, 12.856], [2.821, 0.724, 5.871], [3.614, 4.263, 14.659], [9.991, 2.781, 5.711], [5.928, 1.621, 10.764], [9.069, 2.975, 8.181], [6.359, 6.808, 12.68], [6.768, 6.92, 7.431], [9.789, 1.638, 8.738], [0.836, 6.633, 6.691], [2.192, 3.859, 15.472], [7.237, 9.408, 7.186], [4.336, 9.985, 10.887], [10.378, 1.709, 10.249], [9.53, 5.218, 11.707], [3.229, 7.18, 5.617], [1.272, 0.677, 5.357], [6.413, 7.49, 17.549], [7.53, 7.246, 13.699], [6.099, 8.577, 9.441], [1.486, 3.423, 18.758], [8.954, 5.554, 19.812], [9.287, 2.058, 19.749], [10.159, 5.571, 23.475], [2.102, 5.577, 23.515], [7.67, 3.828, 21.707], [5.267, 1.661, 13.93], [0.954, 0.321, 23.095], [1.022, 8.996, 19.563], [10.197, 3.82, 21.518], [2.103, 9.07, 23.515], [9.055, 9.087, 19.877], [4.904, 5.583, 23.456], [10.435, 0.237, 19.425], [3.535, 9.075, 21.98], [10.217, 3.929, 19.454], [2.401, 5.312, 18.387], [6.745, 0.259, 17.901], [4.905, 2.082, 23.458], [3.8, 9.108, 19.829], [10.196, 7.322, 21.519], [4.945, 7.327, 21.498], [1.623, 0.685, 18.391], [6.285, 5.628, 19.332], [8.787, 5.578, 22.003], [1.366, 7.16, 17.832], [8.787, 2.078, 22.002], [0.955, 7.323, 23.097], [7.672, 7.33, 21.707], [6.195, 0.331, 23.09], [4.904, 9.08, 23.454], [2.417, 9.142, 18.116], [0.956, 3.822, 23.097], [2.416, 0.323, 21.697], [4.944, 3.826, 21.502], [6.531, 0.246, 13.769], [9.28, 0.165, 17.866], [3.768, 5.732, 19.858], [6.197, 3.829, 23.09], [9.176, 3.856, 17.741], [6.376, 9.005, 19.617], [7.344, 5.58, 23.519], [7.994, 9.103, 15.89], [2.419, 3.826, 21.7], [10.16, 9.079, 23.474], [7.897, 9.086, 18.109], [1.065, 3.627, 14.379], [2.106, 2.072, 23.514], [6.411, 2.042, 19.563], [6.197, 7.33, 23.087], [6.673, 3.71, 17.692], [1.847, 5.196, 16.399], [5.199, 7.354, 19.462], [7.826, 5.476, 17.831], [0.956, 5.593, 19.759], [3.536, 2.075, 21.983], [7.347, 2.082, 23.525], [7.668, 0.332, 21.708], [5.322, 3.769, 19.294], [7.344, 9.082, 23.52], [3.535, 5.578, 21.982], [5.269, 0.316, 19.376], [2.416, 7.325, 21.695], [8.786, 9.081, 22.001], [6.656, 2.846, 12.995], [3.844, 3.837, 17.999], [8.237, 1.624, 15.903], [4.943, 0.328, 21.501], [10.164, 2.072, 23.471], [10.195, 0.319, 21.516], [10.394, 7.292, 19.378], [7.895, 2.035, 17.86], [10.388, 9.941, 11.902], [1.397, 7.234, 15.793], [8.991, 3.936, 14.232], [7.302, 0.198, 15.366], [8.525, 7.449, 15.168], [9.0, 7.327, 17.952], [5.687, 1.099, 15.916], [2.354, 2.508, 16.378], [0.929, 0.666, 14.899], [1.613, 3.466, 11.664], [10.307, 7.352, 14.975], [3.581, 0.515, 14.802], [3.799, 1.926, 19.678], [3.99, 0.084, 17.603], [0.341, 7.481, 12.038], [5.033, 8.993, 15.808], [3.941, 7.546, 17.771], [2.68, 2.235, 18.156]]}, "run_times": ["melt and quench of 2 cells with the learned potential PET-MAD, 64 runs (162 atoms): 2,515 to 5,271 s each on 4 vCPUs (AMD EPYC, Intel Xeon).", "r²SCAN relaxation, 128 runs (162 atoms): 84 to 915 s each on 16 vCPUs (AMD EPYC, Intel Xeon).", "HSE06 single point, 4 runs (162 atoms): 379 to 1,149 s each on 16 vCPUs (AMD EPYC, Intel Xeon)."]}